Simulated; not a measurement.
{"formula": "Bi2TeSe2", "space_group": "R3m", "property": "Seebeck coefficient against doping and temperature", "of": {"carriers": "electrons"}, "method": {"name": "Boltzmann equation at a constant relaxation time, on HSE06's bands with spin–orbit coupling, as our own script fitted them to its levels and r²SCAN's", "program": "The DFT code and BoltzTraP2 26.3.1", "known_error": "In our tests on five undoped semimetals at 300 K, it had the wrong sign in two, and missed the measured coefficients by 8 to 79 μV/K, while it gave another, Fe₂VAl, a false gap of about 1 eV. In later tests with the DFT code on ScAs and WSi₂, whose bands overlap by over 1 eV, it had the right signs, and missed their small coefficients by up to 7 μV/K. In our tests on 16 doped crystals with gaps under 1 eV in r²SCAN, it missed 66 measured coefficients by 20 μV/K in the median, and nine in ten by under 70."}, "notes": ["BoltzTraP2 interpolated the bands from 243 k-points that symmetry leaves distinct, and misses further points near the edges by about 4 meV.", "The undoped values hang on the gap, and the coefficient above all on the assumption that electrons and holes have the same relaxation time.", "Each mass is that of one parabolic band with as many electrons and the same conductivity or Seebeck coefficient. Those are of the electrons alone, and count the undoped crystal's own among them.", "The values without an axis are for grains of all orientations side by side.", "While one sign of carrier conducts, the coefficient depends on how the relaxation time changes with energy, and not on its length. The second set of values has scattering in proportion to the density of states, which in doped crystals missed measurements by more, nearly always falling short, and sometimes had the wrong sign.", "Doping only moves the Fermi level in the static crystal's bands, which is crude at 10²¹ per cm³. Phonon drag and polarons are left out, and whether the crystal can be so doped or so heated isn't calculated.", "The remaining notes are on the crystal's structure and ground state.", "The ground state's two gaps alone don't show whether spin–orbit coupling has inverted the bands.", "Without spin–orbit coupling, the gap in r²SCAN+rVV10 of a compound of Pb, Bi or Po can be far wider than the real one, as it is in PbTe and Bi₂Te₃.", "With spin–orbit coupling a gap in r²SCAN+rVV10 is usually too narrow, unless the bands are inverted, so it needn't be nearer the real one than the gap without."], "caution": "Some of these results are doubtful; see the notes after them.", "values": {"net_doping_per_cm3": [1e+18, 1e+19, 1e+20, 1e+21], "seebeck_coefficient_microvolt_per_K": {"300 K": [-123, -82, -44, null], "600 K": [-45, -128, -81, null], "900 K": [-31, -81, -112, null]}, "seebeck_coefficient_with_scattering_by_density_of_states_microvolt_per_K": {"300 K": [-108, -20, 2, null], "600 K": [-78, -52, -9, null], "900 K": [-65, -58, -21, null]}, "seebeck_coefficient_by_axis_microvolt_per_K": {"a": {"300 K": [-126, -84, -46, null], "600 K": [-57, -134, -83, null], "900 K": [-50, -96, -113, null]}, "c": {"300 K": [-102, -60, -3, null], "600 K": [48, -66, -45, null], "900 K": [140, 73, -96, null]}}, "conductivity_over_relaxation_time_1e18_per_ohm_m_s": {"300 K": [0.35, 1.7, 10, null], "600 K": [1.1, 1.8, 9.6, null], "900 K": [2.5, 2.8, 9.2, null]}, "conductivity_over_relaxation_time_by_axis_1e18_per_ohm_m_s": {"a": {"300 K": [0.47, 2.4, 14, null], "600 K": [1.4, 2.4, 14, null], "900 K": [3.4, 3.9, 13, null]}, "c": {"300 K": [0.12, 0.5, 1.3, null], "600 K": [0.34, 0.46, 1.3, null], "900 K": [0.77, 0.74, 1.3, null]}}, "undoped_seebeck_coefficient_microvolt_per_K": {"300 K": -35, "600 K": -24, "900 K": -24}, "undoped_seebeck_coefficient_with_scattering_by_density_of_states_microvolt_per_K": {"300 K": -89, "600 K": -79, "900 K": -66}, "undoped_seebeck_coefficient_by_axis_microvolt_per_K": {"a": {"300 K": -39, "600 K": -36, "900 K": -44}, "c": {"300 K": -5, "600 K": 71, "900 K": 147}}, "undoped_conductivity_over_relaxation_time_1e18_per_ohm_m_s": {"300 K": 0.25, "600 K": 1.0, "900 K": 2.5}, "undoped_conductivity_over_relaxation_time_by_axis_1e18_per_ohm_m_s": {"a": {"300 K": 0.33, "600 K": 1.4, "900 K": 3.4}, "c": {"300 K": 0.094, "600 K": 0.34, "900 K": 0.77}}, "undoped_carriers_of_each_sign_per_cm3": {"300 K": 5.8e+17, "600 K": 4e+18, "900 K": 1.4e+19}, "fermi_level_above_the_conduction_band_bottom_eV": {"300 K": [0.0, 0.11, 0.33, null], "600 K": [0.02, 0.09, 0.31, null], "900 K": [0.05, 0.08, 0.29, null]}, "conductivity_mass_in_electron_masses": {"300 K": [0.11, 0.16, 0.28, null], "600 K": [0.16, 0.18, 0.29, null], "900 K": [0.22, 0.23, 0.31, null]}, "seebeck_mass_in_electron_masses": {"300 K": [0.098, 0.13, 0.32, null], "600 K": [0.14, 0.16, 0.31, null], "900 K": [0.21, 0.22, 0.31, null]}, "highest_power_factor_over_relaxation_time_1e10_W_per_m_K2_s": {"300 K": 1.9, "600 K": 6.3, "900 K": 12}, "doping_at_that_power_factor_per_cm3": {"300 K": 1e+20, "600 K": 1e+20, "900 K": 2e+20}, "seebeck_coefficient_at_that_power_factor_microvolt_per_K": {"300 K": -44, "600 K": -82, "900 K": -97}, "with_a_coefficient_of_at_least_100_microvolt_per_K": {"highest_power_factor_over_relaxation_time_1e10_W_per_m_K2_s": {"300 K": 1.0, "600 K": 6.0, "900 K": 12}, "doping_at_that_power_factor_per_cm3": {"300 K": 5e+18, "600 K": 5e+19, "900 K": 1e+20}, "seebeck_coefficient_at_that_power_factor_microvolt_per_K": {"300 K": -100, "600 K": -100, "900 K": -100}}, "gap_of_these_bands_eV": 0.06}, "structure": {"cell": {"a": 4.223, "c": 30.063}, "sites": [["Bi", "3a", 0, 0, 0], ["Bi", "3a", 0, 0, 0.2074], ["Te", "3a", 0, 0, 0.3927], ["Se", "3a", 0, 0, 0.6028], ["Se", "3a", 0, 0, 0.8235]], "relaxed_in": "r²SCAN+rVV10", "starting_structure": "a calculated one from the Materials Project"}, "ground_state": {"method": "r²SCAN+rVV10", "program": "dft", "energy_above_hull_meV_per_atom": 1, "magnetic_order": "none"}, "notes_on_the_results": {"notes": ["The bands are r²SCAN's, corrected by a fit to HSE06's own levels at 38 k-points. Near the edges the fit misses a point that is left out of it by about 2 meV, on average.", "The bands have a gap of 0.06 eV, against a gap of 0.08 eV in r²SCAN with spin–orbit coupling. A narrow gap or an overlap can change much with the method, and these results with it.", "Within 0.3 eV of their bottom, the conduction bands have minima at a point near k = (0, 0.02, 0.01) (one valley, in one spin–orbit branch). Here k is in the reciprocal axes of the conventional cell. Valleys with a barrier of under 15 meV between them count as one. Where the coupling parts the spins, a valley that is named for a point may lie beside it.", "The undoped crystal's own electrons and holes change the coefficient by 10 μV/K or more up to 10¹⁸ per cm³ at 300 K, up to 10¹⁹ at 600 K and up to 10¹⁹ at 900 K, and the second set's often at heavier doping and lower temperature too. Those values hang on the gap, and on giving electrons and holes the same relaxation time.", "A null Seebeck coefficient at one doping is where the Fermi level would lie over 0.5 eV beyond the gap, which wasn't calculated.", "The highest power factor is sought among the dopings of 10¹⁷ to 10²¹ per cm³ that give the coefficient the carriers' own sign, and leave the Fermi level within 0.5 eV of the gap. At 300, 600 and 900 K its coefficient is under 100 μV/K in size, so the carriers' own conduction of heat would leave a poor thermoelectric.", "The remaining notes are on the crystal's structure and ground state.", "Learned potentials relaxed some other structures of this formula and put them higher, and DFT didn't calculate them, so one may still be lower."]}, "run_times": {"this_property": ["r²SCAN single point, 2 runs (5 atoms): 6 s (100 k-points) and 9 s (338 k-points) on 4 vCPUs (AMD EPYC).", "r²SCAN single point with band energies, 2 runs (5 atoms, 169 k-points): 7 s (bands at 3 k-points) and 17 s (bands at 88 k-points) on 4 vCPUs (AMD EPYC).", "r²SCAN+SOC single point with band energies, 4 runs (5 atoms, 121 k-points): from 19 s (bands at 89 k-points) to 25 s (bands at 42 k-points) on 16 vCPUs (Intel Xeon), summing to 85 s.", "r²SCAN+SOC single point with band energies, 2 runs (5 atoms, 121 k-points): 30 s (bands at 8 k-points) and 53 s (bands at 29 k-points) on 4 vCPUs (Intel Xeon).", "Gaussian-process model of a hybrid's correction to the bands, 3 runs: 1 s each on 4 vCPUs (AMD EPYC), summing to 3 s.", "HSE06+SOC single point with band energies, 2 runs (5 atoms, 49 k-points, light settings): 3.5 min (bands at 12 k-points) and 4.1 min (bands at 18 k-points) on 16 vCPUs (Intel Xeon).", "BoltzTraP2, band interpolation and Boltzmann transport (5 atoms, 10 bands, 243 irreducible k-points): 15 s on 4 vCPUs (AMD EPYC).", "BoltzTraP2, band interpolation and search for valleys (5 atoms, 10 bands, 243 irreducible k-points): 11 s on 4 vCPUs (AMD EPYC).", "Together these used 2.6 vCPU-hours."]}}